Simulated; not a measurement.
{"formula": "Co3Sn2S2", "space_group": "R-3m", "property": "sound speeds, the Debye temperature, and rough estimates of the thermal conductivity", "method": {"name": "Christoffel's equation for sound, starting from the crystal as relaxed in LAK", "program": "VASP 6.6.1", "in_general": "The elastic constants, from strained cells in the ground state's own method, give the speeds and the Debye temperature. Cahill's model gives the conductivity of a glass, and Slack's formula a rough one for the crystal, with no scattering calculated and the anharmonicity guessed from Poisson's ratio. In our test on 51 measured crystals, with r²SCAN's elastic constants, Slack's was typically off by a factor of 2.6, either way. The ground state's own program gives the stresses. Our own scripts fit the elastic constants to them, and apply the published formulas.", "caveats": ["The ground state's runs didn't search the filling of the open d or f shell, so a state of lower energy, perhaps with a gap, may have been missed."]}, "values": {"longitudinal_sound_speed_of_a_polycrystal_in_km/s": null, "shear_sound_speed_of_a_polycrystal_in_km/s": null, "Debye_mean_of_the_sound_speeds_in_km/s": null, "highest_sound_speed_in_any_direction_in_km/s": null, "lowest_sound_speed_in_any_direction_in_km/s": null, "acoustic_impedance_of_a_polycrystal_in_MRayl": null, "Debye_temperature_from_the_elastic_constants_in_K": null, "least_lattice_thermal_conductivity_at_300_K_by_Cahill's_model_in_W/(m_K)": null, "lattice_thermal_conductivity_at_300_K_by_Slack's_formula_in_W/(m_K)": null}, "structure": {"cell": {"a": 5.546, "c": 13.728}, "sites": [["Co", "9d", 0.5, 0, 0.5], ["Sn", "3a", 0, 0, 0], ["Sn", "3b", 0, 0, 0.5], ["S", "6c", 0, 0, 0.2827]], "relaxed_in": "LAK", "starting_structure": "a measured one from the Crystallography Open Database"}, "notes_on_the_results": {"notes": ["Sound, from the elastic constants by VASP's LAK: not settled, since a strained cell's calculation failed."]}, "run_times": {"this_calculation": ["The learned potential PET-OMat, finite-difference Hessian to precondition DFT's relaxation, 3 runs (7 atoms): 9 to 11 s each on 4 vCPUs (Intel Xeon), summing to 30 s.", "VASP, LAK relaxation in a fixed cell for the elastic constants, 2 runs (7 atoms, 12×12×12 k-mesh, spin-polarised, 3 steps): 68 to 80 min each on 32 vCPUs (AMD EPYC).", "VASP, LAK relaxation in a fixed cell for the elastic constants, unfinished (7 atoms, 12×12×12 k-mesh, spin-polarised): 10 h on 32 vCPUs (Intel Xeon).", "Together these used 399 vCPU-hours."]}}